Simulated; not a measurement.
{"formula": "ScSb3Te6", "space_group": "R-3m", "property": "core-level shift in X-ray photoemission", "of": {"line": "Sc 2p", "reference": "scandium, in space group 194"}, "method": {"name": "r²SCAN without spin–orbit coupling, with a core electron taken out of one atom in a supercell of 80 atoms, and the valence electrons relaxed (ΔSCF). Our own script subtracts the reference crystal's result", "program": "VASP 6.6.1, with our DFT code and pydefect 0.10.1 for a charged supercell's images", "known_error": "In our tests on 31 lines of mostly covalent crystals with a gap and no oxygen or halogen, it missed the measured shifts by 0.3 eV on average, usually too high, and by about 0.9 in diamond, AlN and ZnS, while in ionic oxides most shifts were about 1 eV too high."}, "notes": ["The hole leaves the supercell charged. The screening part includes a correction of +0.07 eV for its periodic images, with the electrons' permittivity of 13.6 to 25.1 that our DFT code gives in r²SCAN.", "Counted from the valence band's top, as the known error's measurements of such crystals are too, a shift tells as much of that top as of the atom's charge. Counted from the Fermi level, as most spectra are, the line would lie higher by up to that top's real distance from the conduction band. The top is r²SCAN's, whose error differs between kinds of state, so a small shift between two crystals with unlike tops may be the functional's.", "If the valence band's top is mainly of the p states of Te, spin–orbit coupling would raise it, and the shift with it, by tenths of an eV.", "A positive shift is a higher binding energy than the reference's. The initial-state part is from the level's depth in the ground state, and the screening part is positive where the hole is screened less well than in the reference. Satellites, vibrations and surfaces are left out.", "The level's depth is from the crystal's own cell, and the screening part from two runs of the supercell with the same settings, with the hole and without. There the hole's atom is a species of its own, and the others may have softer PAW files.", "The reference was calculated at its measured structure.", "The remaining notes are on the crystal's structure and ground state.", "Without spin–orbit coupling, a narrow gap in r²SCAN+rVV10 of a compound of Sb, Te, Hg or Tl can be too wide as well as too narrow."], "structure": {"cell": {"a": 8.486, "c": 31.159}, "sites": [["Sc", "6c", 0, 0, 0.3897], ["Sb", "18h", 0.166, 0.834, 0.9348], ["Te", "3a", 0, 0, 0], ["Te", "6c", 0, 0, 0.2133], ["Te", "9e", 0.5, 0, 0], ["Te", "18h", 0.1575, 0.8425, 0.5524]], "relaxed_in": "r²SCAN+rVV10", "starting_structure": "an ordered model of a disordered alloy, made by putting other elements into a structure from the Materials Project or the Crystallography Open Database and relaxing it with the learned potential PET-OMat"}, "values": {"binding_energy_from_the_valence_band_top_eV": 399.56, "binding_energy_shift_eV": 1.26, "initial_state_part_eV": 1.0, "screening_part_eV": 0.26, "counted_from": "the valence band's top", "reference_counted_from": "the Fermi level"}, "ground_state": {"method": "r²SCAN+rVV10", "program": "our DFT code", "energy_above_hull_meV_per_atom": 8, "magnetic_order": "none"}, "run_times": {"this_property": ["Our DFT code, r²SCAN DFPT permittivity and Born charges with their ground state (20 atoms, 108 k-points, 256-point k-mesh for the density and further k-points of its own for the field's response): 7.6 min on 16 vCPUs (AMD EPYC).", "pydefect, image-charge correction: 2 s on 4 vCPUs (AMD EPYC).", "Its runs, timed or not, include those on its reference."]}}